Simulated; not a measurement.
{"formula": "Ca2CdCl6", "space_group": "C2/m", "property": "Bader charges", "method": {"name": "r²SCAN+rVV10, with Bader's analysis of the density", "program": "our DFT code", "known_error": "In our tests on over 100 crystals, our DFT code's and VASP's mean charges of an element differed by 0.01 e in the median, and by about 0.3 e at most, in perchlorates, where our DFT code's match a calculation with all the electrons."}, "notes": ["Sites are numbered by element in the order of the structure's list, and are given only where an element's atoms differ by 0.05 e or more.", "A Bader charge is not an oxidation state: in a salt it's usually smaller, and in an alloy it also counts how the atoms share the space.", "Our own script averages the atoms' charges, and gives any maximum of the density on a bond between two like atoms of a non-metal or metalloid to those atoms.", "The remaining notes are on the crystal's structure and ground state.", "The gap of a halide in r²SCAN+rVV10 is typically 25 to 35% too narrow, by our tests."], "caution": "The crystal's structure or ground state is in some doubt; see the notes after the results.", "values": {"mean_charges_e": {"Ca": 1.59, "Cd": 1.22, "Cl": -0.73}, "charges_of_unlike_sites_e": {"Cl1": -0.73, "Cl2": -0.79, "Cl3": -0.68}, "mean_basin_volumes_Å3": {"Ca": 13.1, "Cd": 16.2, "Cl": 32.6}}, "structure": {"cell": {"a": 13.457, "b": 3.993, "c": 9.038, "beta": 99.56}, "sites": [["Ca", "4i", 0.3338, 0, 0.6725], ["Cd", "2a", 0, 0, 0], ["Cl", "4i", 0.0259, 0, 0.2951], ["Cl", "4i", 0.3054, 0, 0.3653], ["Cl", "4i", 0.3668, 0, 0.98]], "relaxed_in": "r²SCAN+rVV10", "starting_structure": "a calculated one from the Alexandria database"}, "ground_state": {"method": "r²SCAN+rVV10", "program": "our DFT code", "energy_above_hull_meV_per_atom": 31, "magnetic_order": "none"}, "notes_on_the_results": {"notes": ["The remaining notes are on the crystal's structure and ground state.", "Started from a learned potential's guess instead, DFT relaxes the crystal into another form, with space group C2/m and 26.42 Å³ per atom, which is 4 meV per atom lower."]}, "run_times": {"this_property": ["Our DFT code, r²SCAN+rVV10 single point with Bader charges (9 atoms, 180 k-points): 13 s on 4 vCPUs (AMD EPYC)."]}}